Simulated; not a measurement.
{"formula": "La2Te4O11", "space_group": "C2/c", "property": "spin–orbit splittings at the band edges", "method": {"name": "r²SCAN with spin–orbit coupling", "program": "dft", "known_error": "In our tests on 11 semiconductors with no atom heavier than tellurium, r²SCAN's split-off energies were typically 5% under the measured ones (in Carrier and Wei, arXiv:cond-mat/0403409), while its gaps are usually too narrow, and its spin splittings have had only one test against measurement (Sakano et al., arXiv:1205.3005)."}, "notes": ["The bands, and so the gap, were made self-consistent with spin–orbit coupling, with no atom moved.", "The crystal has an inversion, which with time reversal keeps every level twofold, so no band's spins are split.", "Coordinates of k are in the reciprocal axes of the conventional cell.", "The remaining notes are on the crystal's structure and ground state.", "The gap in r²SCAN is typically 20 to 30% too narrow, by our tests."], "structure": {"cell": {"a": 12.864, "b": 5.318, "c": 16.556, "beta": 105.32}, "sites": [["La", "8f", 0.1184, 0.2453, 0.038], ["Te", "8f", 0.1177, 0.2278, 0.7019], ["Te", "8f", 0.1324, 0.2203, 0.3723], ["O", "4e", 0, 0.651, 0.25], ["O", "8f", 0.0261, 0.0968, 0.6026], ["O", "8f", 0.075, 0.3754, 0.4527], ["O", "8f", 0.1443, 0.4508, 0.1717], ["O", "8f", 0.2066, 0.0389, 0.9411], ["O", "8f", 0.2513, 0.4281, 0.3722]], "relaxed_in": "r²SCAN", "starting_structure": "a measured one from the Crystallography Open Database"}, "values": {"r²SCAN_gap_without_the_coupling_eV": 3.87, "r²SCAN_gap_with_the_coupling_eV": 3.84, "valence_top_at": "Γ", "conduction_bottom_at": "near k = (1, 0.39, −0.03)", "valence_spin_splitting_meV": 0, "valence_spin_splitting_coefficient_α_eV_Å": 0, "conduction_spin_splitting_meV": 0, "conduction_spin_splitting_coefficient_α_eV_Å": 0}, "ground_state": {"method": "r²SCAN", "program": "dft", "energy_above_hull_meV_per_atom": 0, "magnetic_order": "none"}, "notes_on_the_results": {"notes": ["Without the coupling, neither edge is a threefold level that lies clear of the other bands, so no split-off energy is given."]}, "run_times": {"this_property": ["r²SCAN+SOC single point with band energies (34 atoms, 25 k-points, with a search for the band edges over many further k-points): 61 s on 16 vCPUs (AMD EPYC)."]}}